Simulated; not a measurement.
{"formula": "TlYSnBr6", "space_group": "P-31c", "property": "Mössbauer parameters", "of": {"nucleus": "119Sn"}, "method": {"name": "r²SCAN+rVV10", "program": "dft", "known_error": "In our tests its isomer shifts missed 27 measured ones by 0.12 mm/s on average, and its splittings were typically a quarter off, and too large for tin(II)."}, "notes": ["The parameters are for atoms at rest. Velocities are for the γ ray of 23.87 keV. The splitting has the sign of eQVzz, for the excited level's tabulated quadrupole moment Q of −132 mb (Stone, IAEA, INDC(NDS)-0833, 2021).", "The isomer shift is against CaSnO₃ or SnO₂, from the density at the nucleus by a straight line that is fitted to the measured shifts of 27 sites. How well it ranks similar crystals hasn't been tested.", "Spin–orbit coupling is left out, which can move the gradients at and beside Tl and Sn. In our tests it moved some heavy elements' by next to nothing, and Bi's in Bi₂Se₃ by over half.", "The remaining notes are on the crystal's structure and ground state.", "The gap of a halide in r²SCAN+rVV10 is typically 25 to 35% too narrow, by our tests.", "With spin–orbit coupling a gap in r²SCAN+rVV10 is usually too narrow, so it needn't be nearer the real one than the gap without."], "structure": {"cell": {"a": 7.487, "c": 13.507}, "sites": [["Tl", "2b", 0, 0, 0], ["Y", "2c", "1/3", "2/3", 0.25], ["Sn", "2d", "2/3", "1/3", 0.25], ["Br", "12i", 0.0169, 0.3767, 0.1295]], "relaxed_in": "r²SCAN+rVV10", "starting_structure": "a calculated one from the Alexandria database"}, "values": {"sites": {"Sn": {"isomer_shift_mm_per_s": 4.23, "quadrupole_splitting_mm_per_s": -0.07, "Vzz_1e21_V_per_m2": 0.8, "asymmetry": 0, "Vzz_axis": "along c"}}}, "ground_state": {"method": "r²SCAN+rVV10", "program": "dft", "energy_above_hull_meV_per_atom": 38, "magnetic_order": "none"}, "notes_on_the_results": {"notes": ["By Löwdin's projections, Sn's valence shell holds 1.96 s and 1.43 p electrons, of which the p orbital along the axis of Vzz holds 0.47 electrons, and the two across it 0.48 each on average. These counts move charge from anions to cations, so they compare only between sites with like neighbours, and to about 0.03 electron. In our tests an imbalance of under 0.2 electron followed the gradient poorly. In a few test crystals an s electron was worth about +3.6 mm/s of shift, and a p electron −0.4."]}, "run_times": {"this_property": ["r²SCAN+rVV10 single point with electric field gradients (18 atoms, 75 k-points): 13 s on 16 vCPUs (Intel Xeon).", "r²SCAN+rVV10 single point (18 atoms, 75 k-points): 18 s on 16 vCPUs (Intel Xeon).", "Together these used 8.3 vCPU-minutes."]}}